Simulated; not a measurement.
{"step": "Hdmap* → dmap* + H*", "abbreviations": {"Hdmap": "1-dimethylamino-2-propanol, C5H13NO", "dmap": "1-dimethylamino-2-propoxide, C5H12NO"}, "face": "δ-Ni₂Si(100)", "about": "Part of a network of reactions for the thermal atomic layer deposition of Ni2Si on itself. The slab was cut from the crystal at rev-vdW-DF2's lattice (a = 5.016, b = 3.715, c = 7.040 Å), and is 6.9 Å thick, with its lowest 44% of atoms held and Ni outermost. In rev-vdW-DF2 it had the lowest surface energy, by only 1 to 3%, of 57 endings of 9 low-index faces that aren't polar, each in its smallest cell, at chemical potentials midway between those of the film's equilibria with its two neighbouring solids. In rev-vdW-DF2's tests of this slab with Cl, CO and an adatom, a finer k-mesh than the energies' moved an energy of adsorption by up to 0.007 eV (0.5%), a wider cell (where the site was the same) by 0.009 eV (0.7%), and more held layers by 0.07 eV (5.0%), where the percentages are of those energies' mean size. The film is taken to be this form of the crystal, though it may grow in another, or be amorphous.", "method": "Plane-wave PAW DFT in our DFT code. rev-vdW-DF2 made the structures and vibrations, from starts that learned potentials proposed, and r²SCAN+rVV10, optB88-vdW and RPBE are single points on those structures. optB88-vdW is close kin to rev-vdW-DF2, so their agreement shows little, and RPBE has no dispersion, so it binds large fragments too weakly. A star marks what is adsorbed. Each fragment is alone in its cell on a clean face, where a film that grows is crowded and rough. Energies are electronic, with no zero-point energy unless they say so. The slab is Ni48Si24, with its lowest 32 atoms held, in a cell of 1.05 nm² by 25 Å, with a dipole correction. Its k-mesh is 2×2 shifted for structures and 3×3 for energies, which are extrapolated from a Gaussian smearing of 0.2 eV. Each energy had a search for lower electronic states. rev-vdW-DF2's also tested for a magnet, and the other methods have spin only where it found one. Wavenumbers are with the slab held still, so by the reduced mass the stretch of a bond to one of its atoms is too low, by up to about half where that atom is much the lighter. Reactants and products are each at their lowest found, and apart, from runs that aren't among those timed here. Free molecules and solids were relaxed in rev-vdW-DF2 too, in cells and meshes of their own, and each method has one cutoff for them and the slab. Atoms count as bonded within 1.22 times the sum of their covalent radii plus 0.1 Å, and hollows of different stacking aren't told apart.", "search": "The learned potential PET-MAD began 18 scans and 40 guesses with the bonds half made, and refined the lowest, which it also tried at 24 other places. Another learned potential climbed from 32 copies of the lowest tops. DFT tried 4 of the lowest paths, and a lower one may exist. Moves between sites and conformers are taken to be faster than the step. One calculator jumped between all these structures, which is the likely cause of any warning on its trajectory's energy.", "known_errors": ["Against 15 barriers of small molecules on Ru, Rh, Ir and NiAl, derived from measurements (three are those of functionals that match molecular beams, one of them RPBE), the mean absolute error was 0.41 eV (46% of the mean size) in rev-vdW-DF2, 0.50 (55%) in r²SCAN+rVV10, 0.35 (39%) in optB88-vdW and 0.16 (18%) in RPBE. On average rev-vdW-DF2 put the 7 from the gas 0.56 eV (77%) too low, the 5 splittings on the surface 0.29 eV (31%) too low and the 3 recombinations 0.28 eV (22%) too high. In rev-vdW-DF2, 29 differences between them of over 0.2 eV (0.87 on average) were 58% off, and 86% had the right sign. So rev-vdW-DF2 missed our pass mark (0.2 eV and 25%, with differences under 50% off and 85% right in sign). RPBE met it. Trends between faces are barely tested. No measured case had a halogen, a precursor or a large ligand, or was on Mo or a silicide.", "A random 162 steps were searched again on PET-MAD alone, about three times as hard and from another seed. In rev-vdW-DF2 its top was over 0.1 eV lower (about 14% of a typical barrier) in 24, and that much higher in 11. Only 10 of the lower ones were converged saddles that lead to the products, and those were at most 0.5 eV lower.", "As a test of the program alone, VASP made r²SCAN+rVV10 single points on the same structures for 1099 steps of smaller fragments without spin. Its barriers differed from our DFT code's by a mean 0.004 eV (0.6% of their mean size), and by at most 0.03."], "outcome": "The top is a saddle that was converged on DFT's forces, with a negative curvature along its mode. DFT relaxations from its two sides gave the structures before and after it. Those could stop at 0.05 eV/Å, so either may be a shelf and no true minimum.", "top_above_the_reactants_eV": {"rev-vdW-DF2": 0.88, "r²SCAN+rVV10": 0.96, "optB88-vdW": 0.93, "RPBE": 0.91, "range": "0.08 eV, 9% of their mean size (0.08 eV without RPBE)"}, "top_above_the_free_molecule_eV": {"rev-vdW-DF2": -0.91, "r²SCAN+rVV10": -1.16, "optB88-vdW": -0.94, "RPBE": 0.5, "range": "1.66 eV, 189% of their mean size (0.25 eV without RPBE)", "signs": "differ, but only by RPBE's"}, "reaction_energy_eV": {"rev-vdW-DF2": -0.39, "r²SCAN+rVV10": -0.42, "optB88-vdW": -0.37, "RPBE": -0.17, "range": "0.25 eV, 74% of their mean size (0.05 eV without RPBE)", "signs": "agree"}, "rates": {"about": "By transition-state theory, at kT/h over the highest in free energy of the top and the two sides, with no tunnelling, diffusion or count of equivalent paths. Where two fragments meet, a constant is per site, and is to be multiplied by both coverages. The adsorbate's atoms vibrate harmonically on a rigid slab, with imaginary modes and those under 50 cm⁻¹ raised to that, which understates the entropy of what is loosely bound.", "°C": [200, 300, 400], "forward": {"rev-vdW-DF2_zero_point_change_to_the_top_eV": -0.22, "rev-vdW-DF2_prefactor_over_the_top_at_300_°C_per_s": "2.6e+12", "log10_rate_constant_per_s": {"rev-vdW-DF2": [5.3, 6.6, 7.5], "r²SCAN+rVV10": [4.5, 5.9, 6.9], "optB88-vdW": [4.8, 6.1, 7.1], "RPBE": [4.9, 6.3, 7.2], "range": [0.8, 0.7, 0.6], "range_without_RPBE": [0.8, 0.7, 0.6]}}, "backward": {"rev-vdW-DF2_zero_point_change_to_the_top_eV": -0.06, "rev-vdW-DF2_prefactor_over_the_top_at_300_°C_per_s": "8.6e+12", "log10_rate_constant_per_s": {"rev-vdW-DF2": [0.1, 2.4, 4.0], "r²SCAN+rVV10": [-1.1, 1.4, 3.1], "optB88-vdW": [-0.3, 2.0, 3.7], "RPBE": [2.0, 4.0, 5.4], "range": [3.1, 2.6, 2.3], "range_without_RPBE": [1.2, 1.0, 0.9]}}, "from_the_gas": {"about": "Of an ideal gas that is trapped at every collision, and then either leaves or takes this step, on 15 sites a nm².", "collisions_per_site_and_s_at_10_Pa": [8000.0, 7200.0, 6700.0], "log10_chance_per_collision": {"rev-vdW-DF2": [0.0, 0.0, 0.0], "r²SCAN+rVV10": [0.0, 0.0, 0.0], "optB88-vdW": [0.0, 0.0, 0.0], "RPBE": [-10.4, -9.6, -9.0], "range": [10.4, 9.6, 9.0], "range_without_RPBE": [0.0, 0.0, 0.0]}}}, "in_rev-vdW-DF2": {"apart": {"Hdmap*": "O to 1 Ni; N to 1 Ni", "dmap*": "O to 1 Ni and 1 Si; N to 1 Ni", "H*": "H to 2 Ni"}, "along_the_path": {"before": {"eV_against_the_top_on_the_structures_mesh": -0.84, "parting_O7–H8_Å": 0.98, "bonded": "O to 1 Ni; N to 1 Ni"}, "top": {"eV_against_the_top_on_the_structures_mesh": 0.0, "parting_O7–H8_Å": 1.52, "bonded": "O to 1 Ni; H to 2 Ni; N to 1 Ni"}, "after": {"eV_against_the_top_on_the_structures_mesh": -0.4, "parting_O7–H8_Å": 2.57, "bonded": "O to 1 Ni; H to 2 Ni; N to 1 Ni"}}, "at_the_top": {"bonds_to_the_slab_Å": {"O7–Ni(s)": [1.96], "H8–Ni(s)": [1.71, 1.73], "N12–Ni(s)": [2.05]}, "own_bonds_Å": {"C1–C5": 1.53, "C5–O7": 1.41, "C5–C9": 1.54, "C9–N12": 1.5, "N12–C13": 1.49, "N12–C17": 1.49}, "bader_charge_e": -0.31, "bader_charges_e": {"C1": 0.03, "C5": 0.53, "O7": -0.97, "C9": 0.28, "N12": -0.92, "C13": 0.29, "C17": 0.29}, "work_function_eV": {"clean": 4.95, "with_it": 4.17}, "d_band_centre_of_the_bonded_atoms_when_clean_eV": -1.43, "largest_move_of_a_slab_atom_Å": 0.21, "wavenumbers_cm-1": "690i 61 73 90 151 187 210 220 232 240 292 308 338 354 394 439 470 506 555 660 828 862 890 926 971 993 1015 1034 1083 1088 1108 1139 1164 1211 1254 1284 1319 1344 1355 1385 1407 1421 1427 1429 1432 1442 1445 1452 2766 2881 2897 2903 2944 2986 2991 2998 3010 3025 3028 3046", "structure_Å": "C1 0.00 0.00 3.81; H2 -0.83 -0.09 4.53; H3 0.90 -0.43 4.27; H4 0.17 1.07 3.62; C5 -0.35 -0.71 2.51; H6 0.50 -0.58 1.79; O7 -1.51 -0.10 1.97; H8 -1.01 0.82 0.86; C9 -0.57 -2.22 2.69; H10 -0.68 -2.46 3.76; H11 -1.50 -2.51 2.18; N12 0.51 -3.10 2.13; C13 0.20 -4.50 2.51; H14 0.22 -4.60 3.61; H15 -0.80 -4.77 2.14; H16 0.94 -5.18 2.06; C17 1.82 -2.75 2.75; H18 1.75 -2.83 3.85; H19 2.13 -1.74 2.46; H20 2.58 -3.46 2.39; Ni(s) -2.00 -0.37 0.10; Ni(s) -0.34 1.43 -0.59; Ni(s) 0.62 -2.93 0.09"}}, "notes": ["No barrier was sought between the gas and its adsorbed state."], "run_times": ["a search for a fragment's poses with the learned potential PET-MAD (92 atoms): 832 s on 16 vCPUs (Intel Xeon).", "a search for a step's saddles with the learned potential PET-MAD (92 atoms): 532 s on 16 vCPUs (Intel Xeon).", "rev-vdW-DF2 search for a saddle and its ends in our DFT code, with the learned potential PET-MAD choosing the steps, 2 runs (92 atoms): 677 to 1,012 s each on 16 vCPUs (Intel Xeon).", "rev-vdW-DF2 relaxation of a slab in our DFT code (72 atoms): 23 s on 16 vCPUs (AMD EPYC).", "rev-vdW-DF2 single point on a slab in our DFT code, with a search for lower electronic states, 3 runs (72 to 92 atoms): 17 to 591 s each on 16 vCPUs (AMD EPYC, Intel Xeon).", "r²SCAN+rVV10 single point on a slab in our DFT code, with a search for lower electronic states, 2 runs (72 to 92 atoms): 100 to 291 s each on 16 vCPUs (AMD EPYC, Intel Xeon).", "optB88-vdW single point on a slab in our DFT code, with a search for lower electronic states, 2 runs (72 to 92 atoms): 37 to 56 s each on 16 vCPUs (AMD EPYC).", "RPBE single point on a slab in our DFT code, with a search for lower electronic states, 2 runs (72 to 92 atoms): 30 to 92 s each on 16 vCPUs (AMD EPYC).", "searches for saddles and their ends with a learned potential, and not DFT (92 atoms): 26 s on one shared H100.", "rev-vdW-DF2 force constants of an adsorbate by finite differences in our DFT code, 4 runs (92 atoms): 449 to 1,022 s each on 16 vCPUs (AMD EPYC, Intel Xeon)."]}